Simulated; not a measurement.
{"formula": "RbRhNp2S4", "space_group": "Cmcm", "property": "magnetic ground state among collinear orders", "method": {"name": "r²SCAN", "program": "dft", "known_error": "On compounds of Ce, Yb and the actinides in our tests, it told rightly whether a magnet has a net moment or is an antiferromagnet in 29 of 41, and gave moments to 30 of 43 that have no magnetic order."}, "notes": ["The moments are spins alone, and a site's is that within a sphere whose radius is about 0.4 of its atom's shortest bond.", "A label such as S1 counts that element's sites, in the structure's order.", "The values with spin–orbit coupling rest on a further run, with no atom moved and the spins started along c. All the others leave it out. A small change in an actinide's spin doesn't show that the coupling matters little.", "The polarisation is averaged over about 0.1 eV.", "A partly filled 5f shell has several states in r²SCAN, and a calculation can end in one that is up to 0.1 eV per atom above the lowest, with another gap and another ranking of the magnetic orders. In our tests, r²SCAN's volumes for metals with moments on uranium, plutonium or americium ran from 6% too small to 15% too large.", "The moments on neptunium are the spins alone, without the orbital moment, which opposes the spin and is usually as large or larger. The real moments on neptunium, and their order, may be quite different, and in many such metals they vanish.", "DFT can miss strong correlation in the 5f bands of neptunium, so the real states at the Fermi level may be quite different.", "r²SCAN can give a metal moments that are too large, or that the real one lacks, and can choose the wrong order."], "caution": "Some of these results are doubtful; see the notes after them.", "structure": {"cell": {"a": 3.899, "b": 14.231, "c": 13.855}, "sites": [["Rb", "4c", 0, 0.1043, 0.25], ["Rh", "4c", 0, 0.8357, 0.25], ["Np", "8f", 0, 0.3656, 0.0624], ["S", "4a", 0, 0, 0], ["S", "4c", 0, 0.425, 0.25], ["S", "8f", 0, 0.2645, 0.6078]], "relaxed_in": "r²SCAN", "starting_structure": "a calculated one from the Alexandria database"}, "values": {"magnetic_order": "ferrimagnetic", "kind_of_order_is_decided_in_this_method": false, "net_moment_μB_per_formula_unit": 6.83, "magnetisation_T": 0.41, "site_moments_μB": {"Rh": -0.36, "Np": 3.41, "S1": -0.06, "S2": -0.1, "S3": -0.07}, "spin_polarisation_at_fermi_level_percent": 52, "with_spin_orbit": {"sizes_of_spin_moments_μB": {"Rh": 0.3, "Np": 3.24}, "net_spin_moment_μB_per_formula_unit": 6.59}, "without_it_on_the_same_k_points": {"sizes_of_spin_moments_μB": {"Rh": 0.26, "Np": 3.41}, "net_spin_moment_μB_per_formula_unit": 6.98}, "list_of_orders": [{"order": "parallel spins on Np with Rh opposed", "energy_meV_per_magnetic_atom": 0}, {"order": "spins opposed in all of the Np–Rh pairs at 3.28 Å, none of the Np–Np pairs at 3.90 Å, all at 4.20 Å, none of the Np–Rh pairs at 5.19 Å, none of the Np–Np pairs at 5.20 Å and all at 5.73 Å", "energy_meV_per_magnetic_atom": 5.7}, {"order": "spins opposed in all of the Np–Np pairs at 3.90 Å, 1/3 at 4.20 Å, none at 5.20 Å and all at 5.73 Å (no moment on Rh)", "energy_meV_per_magnetic_atom": 9.9}]}, "ground_state": {"method": "r²SCAN", "program": "dft", "energy_above_hull_meV_per_atom": 68}, "notes_on_the_results": {"notes": ["By their coarse meshes of k-points, the list's energies can be several meV off.", "The magnetic order is undecided, since the lowest states are too close to rank with confidence. One of them has opposed spins and no net moment, and the values are for another. The pairs that S bridges at over 140° are Np–S–Rh at 5.19 Å (175°), all opposed; and Np–S–Np at 5.20 Å (144°) and 5.73 Å (180°), all parallel.", "This is the lowest state found from 14 collinear starts. The list's distances and energies, per Np, are from rougher runs with fewer k-points, on the structure relaxed from parallel spins. The order that ends lowest has all of Np–Rh at 3.28 Å, none of Np–Np at 3.90 Å, none at 4.20 Å, all of Np–Rh at 5.19 Å, none of Np–Np at 5.20 Å and none at 5.73 Å opposed. The list leaves out further states, from +10.9 up."]}}